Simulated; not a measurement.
{"material": "Ba₀.₅Pb₀.₅SnO₃/SrHfO₃ on KTaO₃(001)", "family": "junctions of perovskite oxides", "design": {"substrate": "KTaO3", "face": "001", "first": "Ba0.5Pb0.5SnO3", "second": "SrHfO3"}, "junction": "Ba₀.₅Pb₀.₅SnO₃/SrHfO₃ on KTaO₃(001)", "structure": "perovskite", "substrate": "KTaO₃", "face": "(001)", "method": {"program": "dft", "version": "0.2.0 for most permittivities and relaxations of superlattices", "settings": "PAW at 520 eV. Each layer is relaxed in r²SCAN as a strained bulk crystal. Its band edges are those of a dielectric-dependent hybrid, which is PBE0 with its share of exact exchange set once to the inverse of the layer's electronic permittivity in r²SCAN. r²SCAN adds the shifts from a finer k-mesh and from spin–orbit coupling. The potentials at the atoms of an r²SCAN superlattice line up the two layers, whose middles are held while the interfaces relax, and the barriers are the mean of its two interfaces'."}, "check_against_measurements": {"summary": "The barrier for holes was compared with five measured junctions (Schafranek et al., 2011; Treske et al., 2015; Baniecki et al., 2017; Kim et al., 2019; Hoffmann et al., 2026), which are too few for a verdict. Two of the five are photoemission values that their authors think 0.3 and 0.4 eV too small, and two more junctions were left out since laboratories disagree. Its mean error was 0.58 eV in a value, more than the measured values' mean size of 0.34 eV, and 0.43 eV in a change between two junctions, which beats predicting no change (0.73 eV) only through one of the five. Two barriers calculated as 1.1 eV were measured as 0.16 and 0.30 eV, and one calculated as −0.54 eV as 0.15 eV. HSE06, which hadn't been chosen beforehand, did better on the same five, with 0.37 eV in a value and 0.16 eV in a change. The barrier for electrons did worse than predicting no change, with a mean error of 1.2 eV on six junctions, whose values were derived from valence offsets and gaps, or from tunnelling fits that their authors call underestimates (Kim et al., 2017 and 2019; Cho et al., 2021). Alloys and the gaps are unchecked.", "properties": {"barrier for holes": {"bar": "missed, with too few cases, an error in a change of 0.43 eV, against a bar of 0.35 and 0.73 for predicting no change, and an error in a value of 0.58 eV, against a bar of 0.17", "least_change_taken_as_resolved": "0.75 eV"}}, "failed": {"barrier for electrons": "an error in a change of 0.83 eV, against a bar of 0.13 and 0.27 for predicting no change"}}, "warnings": "An alloy is one small ordered cell, the interfaces are undoped, and the atoms don't vibrate. Whether a layer could be grown, or would relax its strain, separate or take another structure, is untested. Each bulk layer keeps a centre of inversion, so a ferroelectric is calculated unpolarised. The superlattice's free planes can polarise. In five junctions with a titanate, barring their moves in the plane changed the r²SCAN line-up by up to 0.05 eV. Relaxed in the DFT code's r²SCAN, eleven alloys' lattice constants lay from 0.1% below to 0.8% above the interpolated ones, so an alloy's strains can be out by that much. Two B cations in equal amounts are in rock-salt order, whose gap may be far from a random alloy's. The layers share an AO plane at one interface and a BO₂ plane at the other, and the barriers are the mean of the two. Those planes leave no charge even where the cations' valences differ, so any electron gas is left out.", "definitions": "The barrier for electrons is the second layer's conduction edge less the first's, and that for holes is the first's valence edge less the second's. Of the four methods, the last is the result, and the only one that the check against measurements speaks of. The substrate only sets the lattice in the plane. Strain is positive under tension, against a lattice that in an alloy is interpolated linearly between calculated ones.", "barriers_from_the_first_layer_into_the_second_eV": {"r²SCAN": {"electrons": 2.259, "holes": 0.252}, "HSE06": {"electrons": 2.452, "holes": 0.475}, "dielectric-dependent hybrid": {"electrons": 2.604, "holes": 0.679}, "that hybrid with spin–orbit coupling": {"electrons": 2.526, "holes": 0.627}}, "calculated_alignment": "straddling (type I)", "layers": [{"material": "Ba₀.₅Pb₀.₅SnO₃", "is_an_ordered_model_of_an_alloy": true, "strains_along_the_cell_vectors_in_the_plane_percent": [-2.72, -2.72], "principal_strains_in_the_plane_percent": [-2.72, -2.72], "strain_along_the_growth_percent": 2.97, "mean_bonds_A": {"Sn–O": 2.053}, "mean_B_O_B_angles_degrees": {"in the plane": 161.5, "across the plane": 174.3}, "electronic_permittivity_r2scan": 4.89, "share_of_exact_exchange": 0.205, "orbitals_of_the_edges_r2scan": {"valence": {"O 2s": 0.008, "O 2p": 0.706, "Sn 5p": 0.016, "Pb 6s": 0.263, "Pb 6p": 0.006}, "conduction": {"O 2s": 0.177, "O 2p": 0.178, "Sn 5s": 0.601, "Ba 6s": 0.014, "Pb 6s": 0.026}}, "gap_eV": {"r²SCAN": 2.175, "HSE06": 2.838, "dielectric-dependent hybrid": 3.174, "that hybrid with spin–orbit coupling": 3.159}, "structure_before_relaxing_A": {"symbols": ["O", "O", "O", "O", "O", "O", "O", "O", "O", "O", "O", "O", "Sn", "Sn", "Sn", "Sn", "Ba", "Pb", "Ba", "Pb"], "cell": [[5.643, 0.0, 0.0], [0.0, 5.643, 0.0], [0.0, 0.0, 8.340045]], "positions": [[1.269675, 1.551825, -0.208523], [4.091175, 1.269675, 0.208523], [1.551825, 4.373325, -0.208523], [4.373325, 4.091175, 0.208523], [0.282121, 0.0, 2.085011], [2.539379, 2.8215, 2.085011], [1.551825, 1.269675, 4.378545], [4.373325, 1.551825, 3.9615], [1.269675, 4.091175, 4.378545], [4.091175, 4.373325, 3.9615], [-0.282121, 0.0, 6.255034], [3.103621, 2.8215, 6.255034], [0.0, 0.0, 0.0], [2.8215, 2.8215, 0.0], [0.0, 0.0, 4.170023], [2.8215, 2.8215, 4.170023], [2.8215, 0.0, 2.085011], [0.0, 2.8215, 2.085011], [2.8215, 0.0, 6.255034], [0.0, 2.8215, 6.255034]]}, "structure_after_relaxing_A": {"symbols": ["O", "O", "O", "O", "O", "O", "O", "O", "O", "O", "O", "O", "Sn", "Sn", "Sn", "Sn", "Ba", "Pb", "Ba", "Pb"], "cell": [[5.643, 0.0, 0.0], [0.0, 5.643, 0.0], [0.0, -0.028123, 8.446365]], "positions": [[1.17475, 1.619693, 8.401829], [4.011114, 1.191185, 0.030936], [1.631886, 4.423692, 8.415429], [4.46825, 3.995184, 0.044536], [0.052308, -0.007031, 2.111591], [2.66259, 2.814469, 2.111591], [1.631886, 1.177123, 4.254118], [4.46825, 1.633754, 4.178647], [1.17475, 3.981122, 4.267718], [4.011114, 4.437753, 4.192247], [5.590692, -0.021093, 6.334774], [2.98041, 2.800407, 6.334774], [-0.0, 0.0, -0.0], [2.8215, 2.8215, -0.0], [-0.0, -0.014062, 4.223182], [2.8215, 2.807438, 4.223182], [2.836534, -0.007031, 2.111591], [0.098902, 2.814469, 2.111591], [2.806466, -0.021093, 6.334774], [-0.098902, 2.800407, 6.334774]]}}, {"material": "SrHfO₃", "is_an_ordered_model_of_an_alloy": false, "strains_along_the_cell_vectors_in_the_plane_percent": [-2.37, -2.37], "principal_strains_in_the_plane_percent": [-2.37, -2.37], "strain_along_the_growth_percent": 2.41, "mean_bonds_A": {"Hf–O": 2.066}, "mean_B_O_B_angles_degrees": {"in the plane": 152.9, "across the plane": 178.4}, "electronic_permittivity_r2scan": 4.11, "share_of_exact_exchange": 0.244, "orbitals_of_the_edges_r2scan": {"valence": {"O 2p": 0.98, "Hf 5p": 0.008, "Hf 4f": 0.01}, "conduction": {"O 2p": 0.034, "Hf 5d": 0.964}}, "gap_eV": {"r²SCAN": 4.685, "HSE06": 5.765, "dielectric-dependent hybrid": 6.457, "that hybrid with spin–orbit coupling": 6.313}, "structure_before_relaxing_A": {"symbols": ["O", "O", "O", "O", "O", "O", "O", "O", "O", "O", "O", "O", "Hf", "Hf", "Hf", "Hf", "Sr", "Sr", "Sr", "Sr"], "cell": [[5.643, 0.0, 0.0], [0.0, 5.643, 0.0], [0.0, 0.0, 8.292497]], "positions": [[1.269675, 1.551825, -0.207316], [4.091175, 1.269675, 0.207316], [1.551825, 4.373325, -0.207316], [4.373325, 4.091175, 0.207316], [0.282145, 0.0, 2.073124], [2.539355, 2.8215, 2.073124], [1.551825, 1.269675, 4.353565], [4.373325, 1.551825, 3.938932], [1.269675, 4.091175, 4.353565], [4.091175, 4.373325, 3.938932], [-0.282145, 0.0, 6.219373], [3.103645, 2.8215, 6.219373], [0.0, 0.0, 0.0], [2.8215, 2.8215, 0.0], [0.0, 0.0, 4.146248], [2.8215, 2.8215, 4.146248], [2.8215, 0.0, 2.073124], [0.0, 2.8215, 2.073124], [2.8215, 0.0, 6.219373], [0.0, 2.8215, 6.219373]]}, "structure_after_relaxing_A": {"symbols": ["O", "O", "O", "O", "O", "O", "O", "O", "O", "O", "O", "O", "Hf", "Hf", "Hf", "Hf", "Sr", "Sr", "Sr", "Sr"], "cell": [[5.643, 0.0, 0.0], [0.0, 5.643, 0.0], [0.0, -0.003519, 8.371174]], "positions": [[1.07065, 1.747306, 8.35334], [3.89215, 1.070674, 0.017834], [1.75085, 4.568806, 8.35334], [4.57235, 3.892174, 0.017834], [0.028675, -0.00088, 2.092793], [2.792825, 2.82062, 2.092793], [1.75085, 1.068915, 4.203421], [4.57235, 1.749066, 4.167753], [1.07065, 3.890415, 4.203421], [3.89215, 4.570566, 4.167753], [5.614325, -0.00264, 6.27838], [2.850175, 2.81886, 6.27838], [-0.0, -0.0, -0.0], [2.8215, 2.8215, 0.0], [0.0, -0.00176, 4.185587], [2.8215, 2.81974, 4.185587], [2.813785, -0.00088, 2.092793], [0.007715, 2.82062, 2.092793], [2.829215, -0.00264, 6.27838], [-0.007715, 2.81886, 6.27838]]}}], "superlattice": {"thicknesses_A": {"Ba₀.₅Pb₀.₅SnO₃": 23.2, "SrHfO₃": 27.2}, "atoms_held": [1, 3, 6, 8, 11, 14, 17, 20, 23, 26, 29, 31, 34, 36, 39, 42, 45, 48, 51, 53, 56, 59, 63, 66, 70, 73, 76, 79, 82, 85, 89, 92, 95, 98, 102, 105, 108, 111, 115, 118], "structure_before_relaxing_A": {"symbols": ["O", "O", "O", "O", "O", "O", "O", "O", "O", "O", "O", "O", "O", "O", "O", "O", "O", "O", "O", "O", "O", "O", "O", "O", "O", "O", "O", "O", "O", "O", "O", "O", "O", "Sn", "Sn", "Sn", "Sn", "Sn", "Sn", "Sn", "Sn", "Sn", "Sn", "Sn", "Ba", "Ba", "Ba", "Pb", "Pb", "Pb", "Ba", "Ba", "Pb", "Pb", "Pb", "O", "O", "O", "O", "O", "O", "O", "O", "O", "O", "O", "O", "O", "O", "O", "O", "O", "O", "O", "O", "O", "O", "O", "O", "O", "O", "O", "O", "O", "O", "O", "O", "O", "O", "O", "O", "O", "O", "O", "Hf", "Hf", "Hf", "Hf", "Hf", "Hf", "Hf", "Hf", "Hf", "Hf", "Hf", "Hf", "Hf", "Sr", "Sr", "Sr", "Sr", "Sr", "Sr", "Sr", "Sr", "Sr", "Sr", "Sr", "Sr", "Sr"], "cell": [[5.643, 0.0, 0.0], [0.0, 5.643, 0.0], [0.0, -0.088775, 50.433819]], "positions": [[1.17475, 1.559041, 50.389283], [1.17475, 1.619693, 8.401829], [1.17475, 1.59157, 16.848194], [4.011114, 1.163062, 8.477301], [4.011114, 1.134939, 16.923666], [1.631886, 4.36304, 50.402883], [1.631886, 4.423692, 8.415429], [1.631886, 4.395569, 16.861794], [4.46825, 3.967061, 8.490901], [4.46825, 3.938938, 16.937266], [0.052308, 5.635969, 2.111591], [0.052308, 5.607846, 10.557956], [0.052308, 5.579723, 19.004321], [2.66259, 2.814469, 2.111591], [2.66259, 2.786346, 10.557956], [2.66259, 2.758223, 19.004321], [1.631886, 1.177123, 4.254118], [1.631886, 1.149, 12.700483], [1.631886, 1.120877, 21.146848], [4.46825, 1.633754, 4.178647], [4.46825, 1.605631, 12.625012], [4.46825, 1.577508, 21.071377], [1.17475, 3.981122, 4.267718], [1.17475, 3.952999, 12.714083], [1.17475, 3.924876, 21.160448], [4.011114, 4.437753, 4.192247], [4.011114, 4.40963, 12.638612], [4.011114, 4.381507, 21.084977], [5.590692, 5.621907, 6.334774], [5.590692, 5.593784, 14.781139], [2.98041, 2.800407, 6.334774], [2.98041, 2.772284, 14.781139], [2.98041, 2.744161, 23.227504], [-0.0, 0.0, 0.0], [-0.0, 5.614877, 8.446365], [-0.0, 5.586754, 16.89273], [2.8215, 2.793377, 8.446365], [2.8215, 2.765254, 16.89273], [-0.0, 5.628938, 4.223182], [-0.0, 5.600815, 12.669547], [-0.0, 5.572692, 21.115912], [2.8215, 2.807438, 4.223182], [2.8215, 2.779315, 12.669547], [2.8215, 2.751192, 21.115912], [2.836534, 5.635969, 2.111591], [2.836534, 5.607846, 10.557956], [2.836534, 5.579723, 19.004321], [0.098902, 2.814469, 2.111591], [0.098902, 2.786346, 10.557956], [0.098902, 2.758223, 19.004321], [2.806466, 5.621907, 6.334774], [2.806466, 5.593784, 14.781139], [5.544098, 2.800407, 6.334774], [5.544098, 2.772284, 14.781139], [5.544098, 2.744161, 23.227504], [1.07065, 1.672607, 25.302463], [1.07065, 1.669088, 33.673637], [1.07065, 1.665569, 42.044811], [3.89215, 0.992456, 25.338131], [3.89215, 0.988937, 33.709305], [3.89215, 0.985418, 42.080479], [3.89215, 1.070674, 0.017834], [1.75085, 4.494107, 25.302463], [1.75085, 4.490588, 33.673637], [1.75085, 4.487069, 42.044811], [4.57235, 3.813956, 25.338131], [4.57235, 3.810437, 33.709305], [4.57235, 3.806918, 42.080479], [4.57235, 3.892174, 0.017834], [0.028675, 5.563902, 27.41309], [0.028675, 5.560383, 35.784264], [0.028675, 5.556864, 44.155438], [2.792825, 2.742402, 27.41309], [2.792825, 2.738883, 35.784264], [2.792825, 2.735364, 44.155438], [1.75085, 0.990697, 29.523718], [1.75085, 0.987178, 37.894892], [1.75085, 0.983659, 46.266066], [4.57235, 1.670848, 29.48805], [4.57235, 1.667329, 37.859224], [4.57235, 1.66381, 46.230398], [1.07065, 3.812197, 29.523718], [1.07065, 3.808678, 37.894892], [1.07065, 3.805159, 46.266066], [3.89215, 4.492348, 29.48805], [3.89215, 4.488829, 37.859224], [3.89215, 4.48531, 46.230398], [5.614325, 5.565661, 23.227503], [5.614325, 5.562142, 31.598677], [5.614325, 5.558623, 39.969851], [5.614325, 5.555104, 48.341025], [2.850175, 2.740642, 31.598677], [2.850175, 2.737123, 39.969851], [2.850175, 2.733604, 48.341025], [-0.0, 5.564782, 25.320297], [-0.0, 5.561263, 33.691471], [-0.0, 5.557744, 42.062645], [2.8215, 2.743282, 25.320297], [2.8215, 2.739763, 33.691471], [2.8215, 2.736244, 42.062645], [2.8215, 2.8215, 0.0], [-0.0, 5.563022, 29.505884], [-0.0, 5.559503, 37.877058], [-0.0, 5.555984, 46.248232], [2.8215, 2.741522, 29.505884], [2.8215, 2.738003, 37.877058], [2.8215, 2.734484, 46.248232], [2.813785, 5.563902, 27.41309], [2.813785, 5.560383, 35.784264], [2.813785, 5.556864, 44.155438], [0.007715, 2.742402, 27.41309], [0.007715, 2.738883, 35.784264], [0.007715, 2.735364, 44.155438], [2.829215, 5.565661, 23.227503], [2.829215, 5.562142, 31.598677], [2.829215, 5.558623, 39.969851], [2.829215, 5.555104, 48.341025], [5.635285, 2.740642, 31.598677], [5.635285, 2.737123, 39.969851], [5.635285, 2.733604, 48.341025]]}, "structure_after_relaxing_A": {"symbols": ["O", "O", "O", "O", "O", "O", "O", "O", "O", "O", "O", "O", "O", "O", "O", "O", "O", "O", "O", "O", "O", "O", "O", "O", "O", "O", "O", "O", "O", "O", "O", "O", "O", "Sn", "Sn", "Sn", "Sn", "Sn", "Sn", "Sn", "Sn", "Sn", "Sn", "Sn", "Ba", "Ba", "Ba", "Pb", "Pb", "Pb", "Ba", "Ba", "Pb", "Pb", "Pb", "O", "O", "O", "O", "O", "O", "O", "O", "O", "O", "O", "O", "O", "O", "O", "O", "O", "O", "O", "O", "O", "O", "O", "O", "O", "O", "O", "O", "O", "O", "O", "O", "O", "O", "O", "O", "O", "O", "O", "Hf", "Hf", "Hf", "Hf", "Hf", "Hf", "Hf", "Hf", "Hf", "Hf", "Hf", "Hf", "Hf", "Sr", "Sr", "Sr", "Sr", "Sr", "Sr", "Sr", "Sr", "Sr", "Sr", "Sr", "Sr", "Sr"], "cell": [[5.643, 0.0, 0.0], [0.0, 5.643, 0.0], [0.0, -0.088775, 50.433819]], "positions": [[1.144702, 1.580884, 50.423981], [1.17475, 1.619693, 8.401829], [1.185953, 1.583668, 16.864462], [4.011114, 1.163062, 8.477301], [4.015062, 1.1343, 16.941578], [1.676758, 4.414922, 50.302068], [1.631886, 4.423692, 8.415429], [1.635243, 4.396042, 16.858984], [4.46825, 3.967061, 8.490901], [4.474168, 3.937157, 16.918872], [0.044847, 5.473991, 2.107649], [0.052308, 5.607846, 10.557956], [0.050982, 5.452806, 19.01747], [2.734752, 2.861851, 2.115806], [2.66259, 2.786346, 10.557956], [2.670268, 2.796707, 19.017974], [1.636309, 1.171302, 4.218743], [1.631886, 1.149, 12.700483], [1.684885, 1.074168, 21.207031], [4.472676, 1.634373, 4.144632], [4.46825, 1.605631, 12.625012], [4.501311, 1.61652, 21.006324], [1.17068, 3.97837, 4.290144], [1.17475, 3.952999, 12.714083], [1.151119, 3.90892, 21.195195], [4.009207, 4.445183, 4.212782], [4.011114, 4.40963, 12.638612], [3.959636, 4.442042, 21.193483], [5.593979, 5.741825, 6.332662], [5.590692, 5.593784, 14.781139], [2.971692, 2.770701, 6.331573], [2.98041, 2.772284, 14.781139], [2.937391, 2.683732, 23.210004], [0.011524, 0.003862, -0.023033], [0.0, 5.614877, 8.446365], [0.003705, 5.59088, 16.895048], [2.8215, 2.793377, 8.446365], [2.824346, 2.767016, 16.899047], [0.001139, 5.628928, 4.221073], [0.0, 5.600815, 12.669547], [-0.000579, 5.585257, 21.131164], [2.821134, 2.810178, 4.21716], [2.8215, 2.779315, 12.669547], [2.82613, 2.755995, 21.132501], [2.837795, 5.653632, 2.095395], [2.836534, 5.607846, 10.557956], [2.839104, 5.595975, 19.028762], [0.062527, 2.920993, 2.129882], [0.098902, 2.786346, 10.557956], [0.096475, 2.854481, 19.001506], [2.80456, 5.611459, 6.330607], [2.806466, 5.593784, 14.781139], [5.548369, 2.713049, 6.337244], [5.544098, 2.772284, 14.781139], [5.581735, 2.698712, 23.207471], [1.077697, 1.665121, 25.346492], [1.07065, 1.669088, 33.673637], [1.073868, 1.666153, 42.049272], [3.889368, 0.996123, 25.385925], [3.89215, 0.988937, 33.709305], [3.89653, 0.988681, 42.084641], [3.983758, 1.14013, -0.040482], [1.749091, 4.498814, 25.248534], [1.75085, 4.490588, 33.673637], [1.754392, 4.48992, 42.038303], [4.557477, 3.828157, 25.358799], [4.57235, 3.810437, 33.709305], [4.5753, 3.808046, 42.075592], [4.519089, 3.971245, -0.028976], [0.051534, 5.530016, 27.403365], [0.028675, 5.560383, 35.784264], [0.032569, 5.540623, 44.157218], [2.772507, 2.785226, 27.403329], [2.792825, 2.738883, 35.784264], [2.792412, 2.756116, 44.15354], [1.744772, 0.993453, 29.511934], [1.75085, 0.987178, 37.894892], [1.760844, 0.984195, 46.241824], [4.562127, 1.664785, 29.462293], [4.57235, 1.667329, 37.859224], [4.580569, 1.669529, 46.213302], [1.064061, 3.809465, 29.542975], [1.07065, 3.808678, 37.894892], [1.077822, 3.807384, 46.284401], [3.889032, 4.492123, 29.488867], [3.89215, 4.488829, 37.859224], [3.898748, 4.486993, 46.23971], [5.56652, 5.677485, 23.209908], [5.610398, 5.575049, 31.595138], [5.614325, 5.558623, 39.969851], [5.619753, 5.598513, 48.330891], [2.857199, 2.732618, 31.595112], [2.850175, 2.737123, 39.969851], [2.852604, 2.698821, 48.337468], [-0.006034, 5.565104, 25.31153], [0.0, 5.561263, 33.691471], [0.003421, 5.558209, 42.063501], [2.813337, 2.745228, 25.313275], [2.8215, 2.739763, 33.691471], [2.823973, 2.738666, 42.062287], [2.832656, 2.823403, -0.01732], [-0.002822, 5.560731, 29.499857], [0.0, 5.559503, 37.877058], [0.007906, 5.560391, 46.250493], [2.815151, 2.744231, 29.500645], [2.8215, 2.738003, 37.877058], [2.828778, 2.736541, 46.244297], [2.802807, 5.555251, 27.405027], [2.813785, 5.560383, 35.784264], [2.822334, 5.554693, 44.153121], [-0.000907, 2.747143, 27.415413], [0.007715, 2.738883, 35.784264], [0.01461, 2.743534, 44.156675], [2.82417, 5.576944, 23.215535], [2.824617, 5.564573, 31.595129], [2.829215, 5.558623, 39.969851], [2.838273, 5.564916, 48.322979], [5.628433, 2.733606, 31.597314], [5.635285, 2.737123, 39.969851], [5.650447, 2.725282, 48.353963]]}}, "run_times": ["r²SCAN relaxation of a strained layer in the DFT code, 4 runs (20 atoms): 27 to 87 s each on 16 vCPUs (AMD EPYC).", "r²SCAN bands and permittivity of a strained layer in the DFT code, 2 runs (20 atoms): 86 to 143 s each on 16 vCPUs (AMD EPYC).", "r²SCAN, HSE06, dielectric-dependent hybrid and spin–orbit levels of a strained layer in the DFT code, 2 runs (20 atoms): 134 to 274 s each on 16 vCPUs (AMD EPYC).", "r²SCAN relaxation of the superlattice (120 atoms): 736 s on 16 vCPUs (Intel Xeon)."]}